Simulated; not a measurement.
{"formula": "Sr2SeAt2", "space_group": "P-3m1", "property": "refractive index and optical absorption", "method": {"name": "r²SCAN with spin–orbit coupling, by independent particles, with the shift that would give HSE06's gap without the coupling, and without excitons, local fields or phonons", "program": "dft", "known_error": "In our tests it missed 15 measured gaps of compounds of Tl, Pb or Bi by 0.4 eV on average, mostly too low, and eight refractive indices were 4% too high."}, "notes": ["Each transition is smeared by 0.1 eV, which limits how well an onset is placed.", "Local fields would lower the index and the absorption most for light polarised perpendicular to its layers. In our tests on four layered semiconductors, that index less the one within the layers was 0.2 to 0.6 too high, so a large birefringence may be half the real one, and a small one many times too small or of the wrong sign.", "The remaining notes are on the crystal's structure and ground state.", "Nearly all the compounds of At from which the hull is built are copies of like elements' compounds, so a missing competing phase is likelier than usual.", "Spin–orbit coupling, left out unless a result names it, is strong in At. In our r²SCAN tests it raised four astatides' formation energies by 0.2 eV per At atom, lowered KAtF₄'s by as much, and narrowed the astatides' gaps by up to 0.9 eV.", "The gap in r²SCAN+rVV10 is typically 20 to 30% too narrow, by our tests.", "With spin–orbit coupling a gap in r²SCAN+rVV10 is usually too narrow, so it needn't be nearer the real one than the gap without."], "structure": {"cell": {"a": 4.58, "c": 11.039}, "sites": [["Sr", "2d", "1/3", "2/3", 0.1585], ["Se", "1a", 0, 0, 0], ["At", "2d", "1/3", "2/3", 0.6571]], "relaxed_in": "r²SCAN+rVV10", "starting_structure": "a guess, made by putting other elements into another crystal's structure, with its cell estimated from like compounds, by learned potentials and a fit to DFT's volumes"}, "values": {"refractive_index_at_long_wavelengths": 2.14, "electronic_permittivity": 4.56, "refractive_index_at_589_nm": 2.26, "refractive_index_at_589_nm_by_polarisation": {"across c": 2.26, "along c": 2.27}, "birefringence_at_long_wavelengths": 0.012, "birefringence_at_589_nm": 0.017, "abbe_number": 11, "onset_of_direct_absorption_at_1_per_μm_eV": 3.04, "onset_above_band_gap_eV": 0.42, "onset_of_direct_absorption_at_10_per_μm_eV": 3.37, "direct_absorption_at_589_nm_per_μm": 0, "efficiency_of_an_ideal_solar_cell_0.5_μm_thick_by_direct_absorption_percent": 3.8}, "ground_state": {"method": "r²SCAN+rVV10", "program": "dft", "energy_above_hull_meV_per_atom": 20, "magnetic_order": "none"}, "notes_on_the_results": {"notes": ["Every transition is moved up by 0.23 eV, which without the coupling would make the least direct gap 3.71 eV, as in HSE06. The coupling narrows r²SCAN's least direct gap by 0.78 eV, to 2.71 eV, which the shift makes 2.94 eV. It narrows r²SCAN's band gap by 0.79 eV, and the same change turns the 3.41 eV in HSE06 into 2.62 eV.", "The polarisations' onsets lie close together: their spread, from where one reaches 1 per μm to where all do, is 0.06 eV.", "Up to 10 eV, the mean ε₂, smoothed by 0.1 eV, has a peak of 6.1 at 6.7 eV.", "Sunlight (AM1.5G) offers 4.8 mA/cm² above the band gap of 2.62 eV, of which a film 500 nm thick on a mirror, with no reflection at its front, absorbs 1.8 by direct transitions. With only the radiative loss of a perfect absorber with that gap, a film's efficiency would be 3.8%. With so indirect a gap a real film also absorbs with a phonon's help, as silicon does, and could be far more efficient.", "Without the coupling, by the same functional and shift, absorption would reach 1 per μm at 3.71 eV, which is 0.30 eV above its band gap of 3.41 eV; the index at 589 nm would be 2.20; the Abbe number would be 15.0; a film's efficiency would be 0.4%."]}, "run_times": {"this_property": ["r²SCAN single point, 2 runs (5 atoms): 7 s (50 k-points) and 14 s (243 k-points) on 4 vCPUs (Intel Xeon).", "r²SCAN single point with band energies, 3 runs (5 atoms, 50 k-points): from 6 s (bands at 11 k-points) to 15 s (bands at 52 k-points) on 4 vCPUs (Intel Xeon), summing to 30 s.", "HSE06 single point with band energies (5 atoms, 50 k-points, bands at 3 k-points): 22 s on 16 vCPUs (Intel Xeon).", "r²SCAN+SOC single point with band energies (5 atoms, 50 k-points, with a search for the band edges over many further k-points): 84 s on 16 vCPUs (Intel Xeon).", "r²SCAN+SOC single point with independent-particle optics (5 atoms, 144 k-points, 9,216-point k-mesh for the optics, 90 empty bands): 26 min on 32 vCPUs (Intel Xeon).", "r²SCAN single point with independent-particle optics (5 atoms, 144 k-points, 9,216-point k-mesh for the optics, 45 empty bands): 4.4 min on 16 vCPUs (Intel Xeon).", "r²SCAN single point with independent-particle optics (5 atoms, 72 k-points, 45 empty bands, k·p interpolation between the k-points): 4.7 min on 4 vCPUs (Intel Xeon).", "Together these used 16 vCPU-hours."]}}